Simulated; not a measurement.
{"formula": "MnCoSi", "space_group": "Pnma", "property": "orbital make-up of the electronic states", "method": {"name": "r²SCAN, with Löwdin's projections of the states", "program": "our DFT code", "known_error": "In our tests on 61 crystals, our DFT code and VASP agreed within 0.05 eV on a centre and 1 point on a share nine times in ten, but another choice of orbitals often changes a share by 10 to 60% of itself, and typically moves a centre by 0.1 eV, or by 0.3 for an early metal's d and 0.7 for a metal's p."}, "notes": ["Our DFT code projects the states on free atoms' orbitals, made orthogonal by Löwdin's method, and our own script averages over energy, so counts and shares are approximate.", "A shell's centre is the mean energy of the middle 80% of its filled states, over all its element's atoms, and its marks are the means around their 10% and 90% points. Its count includes its share of the bonds, so a formally empty shell has one too.", "Energies are from the Fermi level, and states are counted down to −12 eV, or −17 for Si 3p. A shell may have gaps between its marks, so its centre is a mean and needn't be a level. Weight in a distant band can pull a mark far out, and the centre too.", "Densities of states are of both spins, and are converged to about 5%, except beside narrow peaks and in dips. Those at the Fermi level are averaged over about 0.1 eV, so beside a steep edge they take in its tail.", "The rest of the states lies in shells that aren't named, such as most elements' outer s, or in no orbital, as between the atoms. Most metals' empty p shells aren't projected on, so their neighbours' counts and shares take in part of that weight.", "The remaining notes are on the crystal's structure and ground state.", "r²SCAN can give a metal moments that are too large, or that the real one lacks, and can choose the wrong order.", "r²SCAN's large moments on Mn made several metals' volumes over 5% too large in our tests."], "values": {"filled_shells": {"Mn 3d": {"electrons_per_atom": 5.7, "centre_eV": -2.98, "lower_mark_eV": -5.1, "upper_mark_eV": -1.3}, "Co 3d": {"electrons_per_atom": 8.0, "centre_eV": -2.37, "lower_mark_eV": -4.5, "upper_mark_eV": -1.1}, "Si 3p": {"electrons_per_atom": 3.2, "centre_eV": -4.45, "lower_mark_eV": -6.8, "upper_mark_eV": -1.7}}, "states_at_the_fermi_level_per_eV_per_atom": 0.22, "mean_states_per_eV_per_atom_in_ranges_from_the_fermi_level": {"−1.5 to 0 eV": 0.69, "−0.3 to 0 eV": 0.13, "0 to 0.3 eV": 0.42, "0 to 1.5 eV": 0.61}, "shares_at_the_fermi_level_percent": {"Co 3d": 37, "Mn 3d": 35, "Si 3p": 19, "the rest": 9}, "states_at_the_fermi_level_per_eV_per_atom_of_its_element": {"Mn 3d": 0.22, "Co 3d": 0.24, "Si 3p": 0.12}}, "structure": {"cell": {"a": 5.766, "b": 3.698, "c": 6.749}, "sites": [["Mn", "4c", 0.017, 0.25, 0.187], ["Co", "4c", 0.1612, 0.25, 0.5583], ["Si", "4c", 0.2755, 0.25, 0.8783]], "relaxed_in": "r²SCAN", "starting_structure": "a measured one from the Crystallography Open Database"}, "ground_state": {"method": "r²SCAN", "program": "our DFT code", "energy_above_hull_meV_per_atom": 0, "magnetic_order": "ferromagnetic"}, "notes_on_the_results": {"notes": ["Within 1.5 eV of the Fermi level the density of states, per eV and atom and averaged over about 0.1 eV, is highest (1.50) at the lower end of that range. Within 1.5 eV of the Fermi level it is lowest (0.11) at −0.25 eV."]}, "run_times": {"this_property": ["Our DFT code, r²SCAN single point with density of states (12 atoms, 360 k-points, 2,160-point k-mesh for the density of states, spin-polarised): 87 s on 16 vCPUs (AMD EPYC)."]}}